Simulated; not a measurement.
{"formula": "W10GeSi5", "space_group": "I422", "property": "optical response and colour of a metal", "method": {"name": "r²SCAN", "program": "dft", "known_error": "In our tests on 21 metals, its reflectance near 633 nm missed the measured one by 4 percentage points in the median, but by 19 to 28 in copper, TiN and AuAl₂, and in an earlier test by 38 in VN."}, "notes": ["The spectrum is that of independent particles, without local fields or spin–orbit coupling. The free electrons' damping isn't calculated, but taken as 0.1 eV. The transitions between bands are smeared by 0.1 eV, and their lifetimes, which would smooth peaks and dips, are left out.", "A reflectance is a flat surface's at normal incidence, and the colour is that of its mirror reflection in daylight. They and ε are means over polarisations. The film is free-standing and has that mean ε, and the sunlight is AM1.5G. The sphere is far smaller than the wavelength, and a value for a range is a mean over photon energy.", "The lowest plasmon is taken as the first energy at which ε₁ rises through zero with an ε₂ under 2, or under 5 if that zero is sharp. The strongest peak of energy loss can lie far higher. Over 8 eV ε₁ often grazes zero, so the plasmon can be many eV wide, and another zero could have counted. Its energy hasn't been tested against measurement."], "structure": {"cell": {"a": 9.657, "c": 4.953}, "sites": [["W", "4c", 0, 0.5, 0], ["W", "16k", 0.0761, 0.2267, 0.7476], ["Ge", "2a", 0, 0, 0], ["Si", "2b", 0, 0, 0.5], ["Si", "8j", 0.3321, 0.8321, 0.25]], "relaxed_in": "r²SCAN", "starting_structure": "a calculated one from the Alexandria database"}, "values": {"unscreened_plasma_energy_of_free_electrons_eV": 3.45, "least_unscreened_plasma_energy_over_polarisations_eV": 3.35, "polarisation_of_plasmon_and_onset": "none, as they are those of the mean ε", "lowest_plasmon_eV": 23.05, "interband_onset_eV": null, "reflectance_percent": {"450 nm": 51, "550 nm": 51, "633 nm": 57, "650 nm": 57}, "permittivity_at_633_nm": {"ε1": -0.25, "ε2": 24}, "interband_ε2": {"0.5 eV": 81, "0.75 eV": 66, "1 eV": 60, "1.25 eV": 43, "1.5 eV": 35, "2 eV": 23, "3 eV": 21, "5 eV": 13}, "plasmonic_quality_−ε1/ε2_at_633_nm": 0.01, "colour_CIELAB": {"L*": 78, "a*": 3, "b*": 1, "C*": 3}, "sunlight_absorbed_by_an_opaque_piece_percent": 39, "daylight_through_a_10_nm_film_percent": 21, "width_of_hyperbolic_range_eV": 0.0, "absorption_of_a_small_sphere_in_water_um2_per_um3": {"400 to 700 nm": 11, "700 to 1350 nm": 3.8}, "mean_interband_ε2_from_800_to_2500_nm": 56}, "ground_state": {"method": "r²SCAN", "program": "dft", "energy_above_hull_meV_per_atom": 68, "magnetic_order": "none"}, "notes_on_the_results": {"notes": ["The free electrons' plasma energy is 3.45 eV (3.5 across c and 3.4 along c). The mean ε₁ first rises through zero at 0.57 eV, but with an ε₂ of 82 that is too damped to count as a plasmon. The lowest zero that is sharp, or has little loss, is the plasmon at 23.05 eV.", "The mean ε₂ of the transitions between bands is already over 1 at 0.3 eV, the lowest energy that is looked at, so no onset is given. A clear window, in which it stays under 1 just above the plasmon, is looked for only where the plasmon lies under 5 eV.", "At 633 nm, by axis, ε is −1.3 + 21i across c and 1.8 + 28i along c. Depending on the polarisation, it reflects 56% across c and 58% along c, a contrast of 2 points.", "The absorption of a small sphere of it in water has no strong, clear peak between 0.5 and 5 eV, but rises to 40 μm² per μm³ by 5 eV. The sphere's plasmon needs ε₁ near −3.5 and a small ε₂.", "From 0.99 eV to 2.03 eV, ε₁ is negative for one polarisation and positive for another, and that is the widest of several such stretches. But to count as hyperbolic it has to be larger in size than ε₂ in both, and no such range is 0.05 eV wide. Within that stretch it comes nearest at 1.83 eV, where ε is −2.4 + 24i across c and 2.9 + 28i along c."]}, "run_times": {"this_property": ["r²SCAN single point with independent-particle optics (16 atoms, 320 k-points, 80-point k-mesh for the optics, 211 bands, k·p interpolation between the k-points): 4.7 min on 4 vCPUs (Intel Xeon)."]}}